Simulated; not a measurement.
{"formula": "ScRh3P2", "space_group": "C2/m", "property": "electric field gradients and quadrupole couplings", "method": {"name": "r²SCAN", "program": "dft", "known_error": "In our tests on 74 crystals, 83 quadrupole couplings of various elements lay typically 10% from the measured ones, and within 25% four times in five, though small ones can be far off."}, "notes": ["The gradients are for atoms at rest. Vzz is the tensor's principal value of largest size. A coupling is the size of eQVzz/h, for the isotope's tabulated quadrupole moment Q (Stone, IAEA, INDC(NDS)-0833, 2021). A site's number counts its element's sites in the structure's order."], "caution": "Some of these results are doubtful; see the notes after them.", "values": {"sites": {"Sc1": {"Vzz_1e21_V_per_m2": -4.43, "asymmetry": 0.82, "Vzz_axis": "at 28° to its shortest bond (to Rh)", "isotope": "45Sc", "quadrupole_coupling_size_MHz": 23.6, "highest_NQR_line_MHz": 4.68}, "Sc2": {"Vzz_1e21_V_per_m2": -1.79, "asymmetry": 0.6, "Vzz_axis": "at 42° to its shortest bond (to P)", "isotope": "45Sc", "quadrupole_coupling_size_MHz": 9.53, "highest_NQR_line_MHz": 1.97}, "Rh1": {"Vzz_1e21_V_per_m2": 4.25, "asymmetry": 0.15}, "Rh2": {"Vzz_1e21_V_per_m2": -3.72, "asymmetry": 0.64}, "Rh3": {"Vzz_1e21_V_per_m2": -1.94, "asymmetry": 0.61}, "Rh4": {"Vzz_1e21_V_per_m2": -1.7, "asymmetry": 0.07}, "Rh5": {"Vzz_1e21_V_per_m2": -3.72, "asymmetry": 0.18}, "P1": {"Vzz_1e21_V_per_m2": -2.76, "asymmetry": 0.49}, "P2": {"Vzz_1e21_V_per_m2": 2.35, "asymmetry": 0.61}, "P3": {"Vzz_1e21_V_per_m2": 4.17, "asymmetry": 0.31}}}, "structure": {"cell": {"a": 15.561, "b": 3.78, "c": 9.429, "beta": 107.78}, "sites": [["Sc", "2a", 0, 0, 0], ["Sc", "4i", 0.1526, 0, 0.6889], ["Rh", "2d", 0, 0.5, 0.5], ["Rh", "4i", 0.0357, 0, 0.3179], ["Rh", "4i", 0.2215, 0, 0.3909], ["Rh", "4i", 0.3207, 0, 0.0495], ["Rh", "4i", 0.3793, 0, 0.8019], ["P", "4i", 0.1961, 0, 0.1314], ["P", "4i", 0.3626, 0, 0.5466], ["P", "4i", 0.456, 0, 0.2199]], "relaxed_in": "r²SCAN", "starting_structure": "a calculated one from the Alexandria database"}, "ground_state": {"method": "r²SCAN", "program": "dft", "energy_above_hull_meV_per_atom": 46, "magnetic_order": "none"}, "notes_on_the_results": {"notes": ["At Rh1, Rh2, Rh3, Rh4, Rh5, P1, P2 and P3, a coarser mesh of k-points may change the gradient by up to a quarter, or by 0.04 × 10²¹ V/m² where it is small.", "Where the asymmetry is near 1, Vzz's sign and axis say little."]}, "run_times": {"this_property": ["r²SCAN single point with electric field gradients, 2 runs (18 atoms): 35 s (392 k-points) and 67 s (875 k-points) on 16 vCPUs (Intel Xeon)."]}}